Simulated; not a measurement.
{"formula": "MgRu2O6", "space_group": "P4_2/mnm", "property": "orbital make-up of the electronic states", "method": {"name": "r²SCAN, with Löwdin's projections of the states", "program": "our DFT code", "known_error": "In our tests on 61 crystals, our DFT code and VASP agreed within 0.05 eV on a centre and 1 point on a share nine times in ten, but another choice of orbitals often changes a share by 10 to 60% of itself, and typically moves a centre by 0.1 eV, or by 0.3 for an early metal's d and 0.7 for a metal's p."}, "notes": ["Our DFT code projects the states on free atoms' orbitals, made orthogonal by Löwdin's method, and our own script averages over energy, so counts and shares are approximate.", "A shell's centre is the mean energy of the middle 80% of its filled states, over all its element's atoms, and its marks are the means around their 10% and 90% points. Its count includes its share of the bonds, so a formally empty shell has one too.", "What a shell has below the lowest energy that is counted, as in the 2s bands of N, O and F, is left out, so its count can be short.", "Energies are from the valence-band top, and states are counted down to −12 eV. A shell may have gaps between its marks, so its centre is a mean and needn't be a level. Weight in a distant band can pull a mark far out, and the centre too.", "The shares of the highest filled and the lowest empty state are means over any states that are degenerate with them. Those within 0.3 eV can differ, since a flatter band nearby can outweigh that state.", "The rest of the states lies in shells that aren't named, such as most elements' outer s, or in no orbital, as between the atoms. Most metals' empty p shells aren't projected on, so their neighbours' counts and shares take in part of that weight.", "The remaining notes are on the crystal's structure and ground state.", "r²SCAN can choose the wrong magnetic order, or give one to a crystal that really has none."], "caution": "The crystal's structure or ground state is in some doubt; see the notes after the results.", "values": {"filled_shells": {"Ru 4d": {"electrons_per_atom": 5.6, "centre_eV": -4.47, "lower_mark_eV": -7.3, "upper_mark_eV": -0.8}, "O 2p": {"electrons_per_atom": 4.9, "centre_eV": -3.76, "lower_mark_eV": -6.8, "upper_mark_eV": -1.2}}, "shares_within_0.3_eV_of_the_valence_band_top_percent": {"O 2p": 62, "Ru 4d": 37, "the rest": 2}, "shares_within_0.3_eV_of_the_conduction_band_bottom_percent": {"Ru 4d": 66, "O 2p": 30, "the rest": 4}, "shares_of_the_highest_filled_state_percent": {"O 2p": 65, "Ru 4d": 34, "the rest": 1}, "shares_of_the_lowest_empty_state_percent": {"Ru 4d": 70, "O 2p": 26, "the rest": 4}}, "structure": {"cell": {"a": 4.603, "c": 9.025}, "sites": [["Mg", "2a", 0, 0, 0], ["Ru", "4e", 0, 0, 0.3291], ["O", "4f", 0.3176, 0.3176, 0], ["O", "8j", 0.2986, 0.2986, 0.3253]], "relaxed_in": "r²SCAN", "starting_structure": "a calculated one from the Open Quantum Materials Database"}, "ground_state": {"method": "r²SCAN", "program": "our DFT code", "energy_above_hull_meV_per_atom": 0, "magnetic_order": "antiferromagnetic"}, "notes_on_the_results": {"notes": ["The remaining notes are on the crystal's structure and ground state.", "Without a U, the gap in r²SCAN of a compound with moments on an open d shell can be several times too narrow.", "The ground state leaves out spin–orbit coupling, which is strong on Ru, and can change or remove the moments, and with them the order and any gap."]}, "run_times": {"this_property": ["Our DFT code, r²SCAN single point with density of states (18 atoms, 196 k-points, 864-point k-mesh for the density of states, spin-polarised): 43 s on 16 vCPUs (AMD EPYC)."]}}